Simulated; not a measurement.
{"conductor": "W (bcc)", "boundary": "Σ77 (8-23)[11-2] symmetric tilt boundary", "disorientation_deg": 48.5, "series": ["The resistance of grain boundaries in W (bcc): symmetric tilt about [11-2]", "The resistance of the Σ77 (8-23)[11-2] symmetric tilt boundary in cubic conductors"], "method": "Landauer transmission at zero bias between two semi-infinite perfect crystals, from plane-wave PAW DFT in our DFT code, in r²SCAN, PBEsol, LAK (the meta-GGA of Lebeda, Aschebrock and Kümmel) and PBEsol+SOC (with spin–orbit coupling), all on one structure. The junction's potential comes from a slab of 270 atoms, with about 15 Å or more of each crystal, k-points that span 38 Å or more, a Gaussian smearing of 0.1 eV and no search for lower electronic states. Each crystal's potential comes from a bulk run of its own. The plane waves fade out smoothly around 330 eV in r²SCAN, 330 eV in PBEsol, 570 eV in LAK and 330 eV in PBEsol+SOC. The conductance per area, G, is averaged over the electrons' energies at 300 K, with the atoms at rest, and is summed over 420 inequivalent k-points in r²SCAN, which the program refined. With G₁ and G₂ the perfect crystals' ballistic conductances, the specific resistance is 1/G − (1/G₁ + 1/G₂)/2, a formula that takes the arriving electrons' directions to be randomised. 1 fΩ m² is 10⁻¹⁵ Ω m². In r²SCAN, PBEsol, LAK and PBEsol+SOC we left out the program's second self-consistent run, at 300 K and on refined k-points.", "structure_found_by": "The clean boundary is flat, ordered and at 0 K. 4,850 trials on interatomic potentials, ranked by the learned potential PET-MAD, proposed its forms. r²SCAN relaxed the best in a periodic bicrystal, whose boundaries are about 13 Å apart, and this is the lowest that ended soundly, or the simplest that ties with it. It was then set between two perfect crystals at r²SCAN's lattice, which were held at the offset of that bicrystal's grains, and r²SCAN relaxed the 19 Å between them again, in a slab with about 7 Å or more of each.", "tests": "On 15 ordered grain boundaries in 11 conductors, 25 Å of each crystal in the slab changed the resistance by at most 0.5%. Relaxing a region about 10 Å thicker around each of those boundaries changed its resistance by at most 2%. As a second code, SIESTA with TBtrans repeated 200 of our smaller ordered boundaries in PBEsol, on the same structures and by the same formula. Of those, 95 had a guest, and 183 were drawn at random. It gave no result on 2 more. Our DFT code's whole resistance differed from SIESTA's by a median 1.3%, and by at most 20%.", "lab_check": "This method missed its lab check. As a share of what measured polycrystals show for each boundary crossed, which is itself uncertain by up to twofold, the median resistance of clean coincidence boundaries was about 90% in Al, 20% in Cu and 20% in Ni. Against less certain measurements it was about 50% in Au and 80% in Mo. Aluminium's coherent twin resisted 9 times as much as in its one measurement, in each of two programs. Earlier studies by this method missed too, as real boundaries in bulk metals resisted more than the calculated ones.", "doubts": ["Some of these results are doubtful; see the notes after them."], "results": {"r²SCAN": {"specific_resistance_fOhm_m2": 1.52, "conductance_per_fOhm_m2": 0.3722, "perfect_crystal's_ballistic_conductance_per_fOhm_m2": 0.86, "percent_of_channels_reflected": 56.7, "program's_estimate_of_the_k_sum's_error_in_the_conductance_percent": 0.8}, "PBEsol": {"specific_resistance_fOhm_m2": 1.41, "conductance_per_fOhm_m2": 0.4052, "perfect_crystal's_ballistic_conductance_per_fOhm_m2": 0.942, "percent_of_channels_reflected": 57.0, "program's_estimate_of_the_k_sum's_error_in_the_conductance_percent": 0.8}, "LAK": {"specific_resistance_fOhm_m2": 1.75, "conductance_per_fOhm_m2": 0.3248, "perfect_crystal's_ballistic_conductance_per_fOhm_m2": 0.754, "percent_of_channels_reflected": 56.9, "program's_estimate_of_the_k_sum's_error_in_the_conductance_percent": 0.8}, "PBEsol+SOC": {"specific_resistance_fOhm_m2": 1.73, "conductance_per_fOhm_m2": 0.3354, "perfect_crystal's_ballistic_conductance_per_fOhm_m2": 0.799, "percent_of_channels_reflected": 58.0, "program's_estimate_of_the_k_sum's_error_in_the_conductance_percent": 0.9}}, "range_across_methods_as_percent_of_their_mean": 21.6, "resistivity_that_one_such_boundary_across_a_line_every_10_nm_would_add_uOhm_cm": {"r²SCAN": 15.2, "PBEsol": 14.1, "LAK": 17.5, "PBEsol+SOC": 17.3}, "copper_calculated_likewise": {"boundary": "Σ5 (210)[001] symmetric tilt boundary", "specific_resistance_fOhm_m2": {"r²SCAN": 0.142, "PBEsol": 0.14, "LAK": 0.146}, "this_boundary's_over_that": {"r²SCAN": 11, "PBEsol": 10, "LAK": 12}}, "the_boundary": {"about": "In r²SCAN, for the clean boundary in the periodic bicrystal. A bond joins atoms within 3.83 Å. An atom is disturbed if its neighbours lie, as a root mean square, over a tenth of the shortest bond from their places in either grain.", "lattice_constants_A": [3.169, 3.169, 3.169], "energy_J_m2": 2.844, "excess_volume_A3_per_A2": 0.32, "repeat's_area_A2": 88.1, "the_boundary's_plane_is": "no mirror or glide plane", "disturbed_atoms_per_nm2": 34.0, "net_bonds_missing_per_nm2": 12.5, "shortest_distances_A": {"bicrystal": {"W–W": 2.48}, "bulk": {"W–W": 2.74}}}, "its_electrons": {"method": "r²SCAN", "percent_reflected_at_0.15_eV_below_the_Fermi_level_at_it_and_0.15_eV_above": [56, 57, 59], "least_and_most_Bader_charge_e": {"between_the_crystals": {"W": [-0.13, 0.19]}, "in_the_lower_crystal": {"W": 0.01}}}, "structure": {"repeat_in_the_plane_A": [[7.7624, 0.0, 0.0], [-1.2937, 11.3525, 0.0]], "lower_crystal": {"fills_the_heights_below_A": 3.479, "vectors_A": [[7.7624, 0.0, 0.0], [-1.2937, 11.3525, 0.0], [3.8812, -3.5384, 0.1806]], "atoms_A": [["W", 3.859, 2.339, 6.459]]}, "atoms_between_A": [["W", 2.567, 2.192, 3.567], ["W", 5.154, 10.005, 3.744], ["W", 1.271, 6.467, 3.926], ["W", 5.152, 2.928, 4.105], ["W", -0.02, 10.747, 4.287], ["W", 3.857, 7.207, 4.466], ["W", -0.021, 3.666, 4.653], ["W", 3.861, 0.129, 4.834], ["W", 6.449, 7.944, 5.015], ["W", 2.567, 4.405, 5.194], ["W", 6.446, 0.864, 5.374], ["W", 1.276, 8.681, 5.555], ["W", 5.148, 5.139, 5.735], ["W", 1.273, 1.6, 5.92], ["W", 3.855, 9.416, 6.099], ["W", -0.026, 5.875, 6.272], ["W", 3.855, 2.341, 6.467], ["W", 6.444, 10.15, 6.635], ["W", 2.567, 6.619, 6.822], ["W", 6.436, 3.075, 6.991], ["W", 1.274, 10.883, 7.182], ["W", 5.131, 7.345, 7.341], ["W", 1.273, 3.815, 7.543], ["W", 5.147, 0.277, 7.728], ["W", -0.009, 8.093, 7.891], ["W", 3.855, 4.558, 8.106], ["W", -0.014, 1.016, 8.253], ["W", 2.558, 8.811, 8.477], ["W", 6.427, 5.272, 8.597], ["W", 2.563, 1.761, 8.815], ["W", 5.14, 9.582, 8.961], ["W", 1.278, 6.037, 9.139], ["W", 5.141, 2.509, 9.363], ["W", 0.008, 10.288, 9.515], ["W", 3.848, 6.758, 9.754], ["W", -0.048, 3.194, 9.844], ["W", 2.53, 11.013, 10.052], ["W", 6.463, 7.514, 10.093], ["W", 2.574, 4.047, 10.467], ["W", 6.465, 0.47, 10.561], ["W", 1.28, 8.099, 11.071], ["W", 5.123, 4.737, 11.1], ["W", 1.263, 1.147, 11.157], ["W", 3.847, 8.905, 11.327], ["W", -0.047, 5.351, 11.341], ["W", 3.849, 2.007, 11.647], ["W", 6.503, 9.819, 11.756], ["W", 6.397, 2.631, 12.427], ["W", 1.244, 10.465, 12.498], ["W", 1.201, 3.324, 12.603], ["W", 6.376, 7.244, 12.638], ["W", 3.804, 11.23, 12.659], ["W", 3.825, 6.532, 12.775], ["W", 1.312, 5.916, 13.516], ["W", 5.141, 9.26, 13.882], ["W", 2.655, 1.439, 13.923], ["W", 6.448, 4.928, 13.953], ["W", -0.043, 0.718, 14.109], ["W", 2.565, 8.63, 14.111], ["W", 3.876, 4.192, 14.274], ["W", 0.031, 7.933, 14.717], ["W", 5.239, 0.082, 15.125], ["W", 1.32, 3.58, 15.186], ["W", 5.146, 7.033, 15.306], ["W", 1.312, 10.629, 15.458], ["W", 6.495, 2.796, 15.554], ["W", 2.613, 6.352, 15.782], ["W", 6.508, 9.924, 16.041], ["W", 3.908, 2.124, 16.204], ["W", 0.004, 5.644, 16.34], ["W", 3.885, 9.141, 16.588], ["W", 1.303, 1.337, 16.698], ["W", 5.19, 4.868, 16.836], ["W", 1.321, 8.427, 17.066], ["W", 6.511, 0.63, 17.288], ["W", 2.608, 4.156, 17.421], ["W", 6.49, 7.678, 17.612], ["W", 2.588, 11.225, 17.838], ["W", 0.003, 3.41, 17.976], ["W", 3.895, 6.93, 18.154], ["W", 0.023, 10.492, 18.355], ["W", 5.193, 2.682, 18.512], ["W", 1.307, 6.21, 18.683], ["W", 5.191, 9.746, 18.888], ["W", 2.602, 1.942, 19.06], ["W", 6.484, 5.47, 19.225], ["W", 2.602, 9.003, 19.43], ["W", 0.025, 1.204, 19.607], ["W", 3.902, 4.739, 19.774], ["W", 0.019, 8.272, 19.96], ["W", 5.197, 0.466, 20.148], ["W", 1.316, 4.005, 20.312], ["W", 5.195, 7.536, 20.5], ["W", 1.313, 11.079, 20.696], ["W", 6.491, 3.269, 20.87], ["W", 2.609, 6.802, 21.046], ["W", 6.492, 10.339, 21.235], ["W", 3.905, 2.528, 21.409], ["W", 0.021, 6.063, 21.586], ["W", 3.904, 9.604, 21.772], ["W", 1.316, 1.792, 21.954], ["W", 5.195, 5.328, 22.129], ["W", 1.316, 8.863, 22.316], ["W", 6.493, 1.052, 22.496]], "upper_crystal": {"fills_the_heights_above_A": 22.58, "vectors_A": [[-7.7624, 0.0, 0.0], [1.2937, -11.3525, 0.0], [-3.8812, 3.5384, 0.1806]], "atoms_A": [["W", 2.61, 9.013, 19.42]]}}, "notes_on_the_results": {"doubts": ["In the transmission's longer slab r²SCAN leaves a force of 0.10 eV/Å on a relaxed atom."]}, "run_times": ["r²SCAN relaxation between two leads, in our DFT code (182 atoms): 23 s on one H100.", "r²SCAN transmission in our DFT code (270 atoms): 743 s on one H100.", "PBEsol transmission in our DFT code (270 atoms): 806 s on one H100.", "LAK transmission in our DFT code (270 atoms): 643 s on one H100.", "PBEsol+SOC transmission in our DFT code (270 atoms): 5,775 s on one H100."]}